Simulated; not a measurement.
{"series": "Core levels after adsorption of O2 on the close-packed faces of bare metals", "what_changes": "the metal", "about": "These values are gathered from the members' own records, and the series may have further members that aren't given here. A pair of members is compared in the methods that have both. The methods disagree on it if two put it in opposite orders, each by more than any stated margin, and it's otherwise too close to tell if one is within that margin. Signs are counted likewise. A percentage is null where the mean size is within the margin. Agreement between methods doesn't show that they're right.", "quantities": [{"quantity": "O 1s binding energy from the Fermi level, in eV", "methods_and_checks": ["Plane-wave PAW DFT in VASP 6.6.1, as the difference of total energies with and without a core hole, corrected on a surface for the hole's periodic images. Each functional takes the same structure, which r²SCAN+rVV10 in our DFT code relaxed, mostly from a learned potential's proposal. Each element's binding energies are tied to one measured line, so the functionals' agreement on their size shows little, and it's their changes between members that test them. The runs have a frozen core, and on our test molecules r²SCAN's 2p shifts of Al, Si, P and S were on average 6 to 7% larger than all-electron PySCF's, by up to 0.6 eV, and some metals' were off by as large a share or more. A small shift whose initial- and final-state parts nearly cancel can be off by a larger one. A member with unlike atoms of an element gives the sort that its note names. Unless the quantity names an element, that atom can be of another element from one member to the next, as the one that binds comes first. Outside metals each face has its own zero, its vacuum level, so a change of binding energy between faces includes that of their potentials, and spectra wouldn't show it as it stands. Members can differ in their site and coverage, and their own records have the known errors."], "members": [{"member": "bare Co(0001)", "note": "1s of O in O2, bonded to O, and to 2 Co of the surface", "r²SCAN": 530.75, "RPBE": 530.85, "PBEsol": 531.06}, {"member": "bare Cu(111)", "note": "1s of O in O2, bonded to O, and to 2 Cu of the surface", "r²SCAN": 530.21, "RPBE": 530.28, "PBEsol": 530.47}, {"member": "bare Ru(0001)", "note": "1s of O in O2, bonded to O, and to 2 Ru of the surface", "r²SCAN": 531.04, "RPBE": 531.12, "PBEsol": 531.33}, {"member": "bare Rh(111)", "note": "1s of O in O2, bonded to O, and to 2 Rh of the surface", "r²SCAN": 531.2, "RPBE": 531.34, "PBEsol": 531.55}, {"member": "bare W(110)", "note": "1s of O in O2, bonded to O, and to W of the surface; its sort is unchecked against measurements", "r²SCAN": 532.43, "RPBE": 532.55, "PBEsol": 532.79}, {"member": "bare Ir(111)", "note": "1s of O in O2, bonded to O, and to Ir of the surface", "r²SCAN": 530.69, "RPBE": 530.84, "PBEsol": 531.03}, {"member": "bare Pt(111)", "note": "1s of O in O2, bonded to O, and to 2 Pt of the surface", "r²SCAN": 531.3, "RPBE": 531.43, "PBEsol": 531.65}], "agreement": {"margin": 0.1, "all methods": {"on_each_member's_sign": {"agree": 7, "disagree": 0}, "on_each_pair's_order": {"agree": 19, "disagree": 0, "too_close_to_tell": 2}}, "RPBE against r²SCAN": {"on_each_member's_sign": {"agree": 7, "disagree": 0}, "on_each_pair's_order": {"agree": 19, "disagree": 0, "too_close_to_tell": 2}, "mean_difference": 0.113, "mean_absolute_difference_as_percent_of_the_mean_size": 0.0, "mean_absolute_difference_in_changes_between_members_as_percent_of_their_mean_size": 4.7}, "PBEsol against r²SCAN": {"on_each_member's_sign": {"agree": 7, "disagree": 0}, "on_each_pair's_order": {"agree": 19, "disagree": 0, "too_close_to_tell": 2}, "mean_difference": 0.323, "mean_absolute_difference_as_percent_of_the_mean_size": 0.1, "mean_absolute_difference_in_changes_between_members_as_percent_of_their_mean_size": 5.5}}}, {"quantity": "shift from the substrate's own line, of a surface atom that the species has changed, in eV", "methods_and_checks": ["Plane-wave PAW DFT in VASP 6.6.1, as the difference of total energies with and without a core hole, corrected on a surface for the hole's periodic images. Each functional takes the same structure, which r²SCAN+rVV10 in our DFT code relaxed, mostly from a learned potential's proposal. Each element's binding energies are tied to one measured line, so the functionals' agreement on their size shows little, and it's their changes between members that test them. The runs have a frozen core, and on our test molecules r²SCAN's 2p shifts of Al, Si, P and S were on average 6 to 7% larger than all-electron PySCF's, by up to 0.6 eV, and some metals' were off by as large a share or more. A small shift whose initial- and final-state parts nearly cancel can be off by a larger one. A member with unlike atoms of an element gives the sort that its note names. Unless the quantity names an element, that atom can be of another element from one member to the next, as the one that binds comes first. Outside metals each face has its own zero, its vacuum level, so a change of binding energy between faces includes that of their potentials, and spectra wouldn't show it as it stands. Members can differ in their site and coverage, and their own records have the known errors."], "members": [{"member": "bare Co(0001)", "note": "2p3/2 of surface Co bonded to 9 Co, and to O of the species; its own record has a doubt", "r²SCAN": -0.03, "RPBE": -0.06, "PBEsol": -0.07}, {"member": "bare Cu(111)", "note": "2p3/2 of surface Cu bonded to 9 Cu, and to O of the species", "r²SCAN": -0.46, "RPBE": -0.45, "PBEsol": -0.45}, {"member": "bare Ru(0001)", "note": "3d5/2 of surface Ru bonded to 9 Ru, and to O of the species", "r²SCAN": -0.19, "RPBE": -0.19, "PBEsol": -0.16}, {"member": "bare Rh(111)", "note": "3d5/2 of surface Rh bonded to 9 Rh, and to O of the species", "r²SCAN": -0.18, "RPBE": -0.2, "PBEsol": -0.2}, {"member": "bare W(110)", "note": "4f7/2 of surface W bonded to 10 W, and to O of the species; its sort is unchecked against measurements", "r²SCAN": 0.17, "RPBE": 0.15, "PBEsol": 0.16}, {"member": "bare Ir(111)", "note": "4f7/2 of surface Ir bonded to 9 Ir, and to O of the species", "r²SCAN": 0.03, "RPBE": 0.03, "PBEsol": 0.03}, {"member": "bare Pt(111)", "note": "4f7/2 of surface Pt bonded to 9 Pt, and to O of the species", "r²SCAN": 0.11, "RPBE": 0.06, "PBEsol": 0.06}], "agreement": {"margin": 0.1, "all methods": {"on_each_member's_sign": {"agree": 4, "disagree": 0, "too_close_to_tell": 3}, "on_each_pair's_order": {"agree": 16, "disagree": 0, "too_close_to_tell": 5}}, "RPBE against r²SCAN": {"on_each_member's_sign": {"agree": 4, "disagree": 0, "too_close_to_tell": 3}, "on_each_pair's_order": {"agree": 17, "disagree": 0, "too_close_to_tell": 4}, "mean_difference": -0.0157, "mean_absolute_difference_as_percent_of_the_mean_size": 11.1, "mean_absolute_difference_in_changes_between_members_as_percent_of_their_mean_size": 9.6}, "PBEsol against r²SCAN": {"on_each_member's_sign": {"agree": 4, "disagree": 0, "too_close_to_tell": 3}, "on_each_pair's_order": {"agree": 16, "disagree": 0, "too_close_to_tell": 5}, "mean_difference": -0.0114, "mean_absolute_difference_as_percent_of_the_mean_size": 13.7, "mean_absolute_difference_in_changes_between_members_as_percent_of_their_mean_size": 13.3}}}]}